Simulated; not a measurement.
{"formula": "Ba2Pt4Sb3As", "space_group": "P-4m2", "property": "relaxed structure and formation energy", "method": {"name": "r²SCAN", "program": "our DFT code", "known_error": "On compounds other than oxides and halides in our tests, it missed measured formation enthalpies by 0.06 eV per atom and volumes by 1.6% on average. Its competing phases and elements may have used any of our builds. Put on one zero, their energies agreed within 0.13 meV per atom in nine of ten, but about one magnetic run in fifty ended in another state."}, "notes": ["A learned potential took the relaxation's first steps, and DFT finished it. No distortion of lower symmetry was looked for, except any that an order of spins or orbitals brings, so the crystal may be unstable against one.", "The values with spin–orbit coupling rest on a further run, with no atom moved. All the others leave it out. In our tests on six compounds, our DFT code and VASP differed by 0.01 eV per atom on average in the coupling's effect on the formation energy.", "The hull is built from a list of measured and predicted phases of these elements, in the same method. Most of those were relaxed by a learned potential and then loosely by DFT, which in a few left the potential's cell as it was.", "In our tests the cohesive energies of 22 transition metals missed by 0.4 eV per atom on average, and a compound carries its elements' errors in proportion.", "The states at the Fermi level are averaged over about 0.1 eV.", "A label such as Pt1 counts that element's sites, in the structure's order.", "Our list of phases has no other structure of this formula, so none was compared."], "values": {"formation_energy_eV_per_atom": -0.879, "energy_above_hull_meV_per_atom": 23, "cohesive_energy_eV_per_atom": 4.61, "band_gap_eV": 0.0, "states_at_fermi_level_per_eV_per_atom": 0.55, "unenhanced_sommerfeld_coefficient_mJ_per_K2_per_mol_of_atoms": 1.31, "density_g_per_cm3": 10.53, "volume_Å3_per_atom": 23.59, "magnetic_order": "none", "formation_energy_with_spin_orbit_eV_per_atom": -0.85, "band_gap_with_spin_orbit_eV": 0.0, "states_at_fermi_level_with_spin_orbit_per_eV_per_atom": 0.57, "dimensions_of_bonding": 3, "is_polar": false, "nearest_neighbours_Å": {"Pt–As": 2.65, "Pt–Sb": 2.65, "Ba–Sb": 3.51}, "neighbours": {"Ba": "6 Sb (2 at 3.51 and 4 at 3.61 Å), 2 As at 3.51 Å and 9 Pt (4 at 3.55, 4 at 3.65 and 1 at 3.74 Å) [1 more Sb at 3.96 Å]", "Pt1 and Pt2": "4 Sb at 2.72 Å, 4 Pt at 3.36 Å and 4 Ba at 3.55 Å", "Pt3": "3 Sb (2 at 2.65 and 1 at 2.74 Å), 2 As at 2.65 Å and 5 Ba (4 at 3.65 and 1 at 3.74 Å)", "Sb1": "4 Pt at 2.65 Å and 4 Ba at 3.51 Å", "Sb2": "5 Pt (4 at 2.72 and 1 at 2.74 Å) and 4 Ba at 3.61 Å [1 more Ba at 3.96 Å]", "As": "4 Pt at 2.65 Å and 4 Ba at 3.51 Å [AsPt₄Ba₄ triangular dodecahedron]"}, "lowest_mixture_of_other_formulas": [{"formula": "BaPt2Sb2", "space_group": "C2/m", "share_of_atoms": 0.5, "formation_energy_eV_per_atom": -0.897, "structure_is_from": "our own calculations"}, {"formula": "BaPt2SbAs", "space_group": "P2_1/m", "share_of_atoms": 0.5, "formation_energy_eV_per_atom": -0.907, "structure_is_from": "OQMD"}], "energy_above_that_mixture_meV_per_atom": 23}, "structure": {"cell": {"a": 4.753, "c": 10.443}, "sites": [["Ba", "2g", 0, 0.5, 0.2526], ["Pt", "1a", 0, 0, 0], ["Pt", "1b", 0.5, 0.5, 0], ["Pt", "2g", 0, 0.5, 0.6112], ["Sb", "1c", 0.5, 0.5, 0.5], ["Sb", "2g", 0, 0.5, 0.8735], ["As", "1d", 0, 0, 0.5]], "relaxed_in": "r²SCAN", "before_relaxation": {"source": "a calculated one from the Alexandria database", "space_group": "P-4m2", "cell": {"a": 4.786, "c": 10.513}, "sites": [["Ba", "2g", 0, 0.5, 0.2528], ["Pt", "1a", 0, 0, 0], ["Pt", "1b", 0.5, 0.5, 0], ["Pt", "2g", 0, 0.5, 0.6118], ["Sb", "1c", 0.5, 0.5, 0.5], ["Sb", "2g", 0, 0.5, 0.8726], ["As", "1d", 0, 0, 0.5]]}}, "notes_on_the_results": {"notes": ["The formation energy is relative to bcc Ba, fcc Pt, rhombohedral Sb and black As (not its usual form).", "No lower state came from starting with parallel or opposed spins."]}, "run_times": {"relaxation_and_ground_state": ["The learned potential PET-MAD, first guess at the structure, which DFT may not use (10 atoms): 10 s on 4 vCPUs (AMD EPYC).", "Our DFT code, r²SCAN single point, 10 runs: from 15 s (10 atoms, 128 k-points, light settings) to 45 s (20 atoms, 64 k-points, spin-polarised, light settings) on 4 vCPUs, summing to 4.6 min.", "Our DFT code, r²SCAN single point (20 atoms, 64 k-points, spin-polarised, light settings): 19 s on 16 vCPUs (AMD EPYC).", "Our DFT code, r²SCAN relaxation (10 atoms, 192 k-points, 5 steps): 11 s on 16 vCPUs (AMD EPYC).", "Our DFT code, r²SCAN single point with band energies (10 atoms, 192 k-points, bands at 121 k-points): 29 s on 16 vCPUs (Intel Xeon).", "Our DFT code, r²SCAN single point with density of states (10 atoms, 72 k-points, 576-point k-mesh for the density of states): 44 s on 4 vCPUs (Intel Xeon).", "Our DFT code, r²SCAN+SOC single point with density of states (10 atoms, 72 k-points, 576-point k-mesh for the density of states): 32 s on 16 vCPUs (AMD EPYC).", "Together these used 46 vCPU-minutes."]}}